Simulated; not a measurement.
{"formula": "TmZrSb", "space_group": "I4/mmm", "property": "optical response and colour of a metal", "method": {"name": "r²SCAN", "program": "our DFT code", "known_error": "In our tests on 21 metals, its reflectance near 633 nm missed the measured one by 4 percentage points in the median, but by 19 to 28 in copper, TiN and AuAl₂, and in an earlier test by 38 in VN."}, "notes": ["The spectrum is that of independent particles, without local fields or spin–orbit coupling. The free electrons' damping isn't calculated, but taken as 0.1 eV. The transitions between bands are smeared by 0.1 eV, and their lifetimes, which would smooth peaks and dips, are left out.", "A reflectance is a flat surface's at normal incidence, and the colour is that of its mirror reflection in daylight. They and ε are means over polarisations. The film is free-standing and has that mean ε, and the sunlight is AM1.5G. The sphere is far smaller than the wavelength, and a value for a range is a mean over photon energy.", "These are the figures of the magnetic order that is given, and can change much with that order. The plasma energy and colour can be far off if the moments are false. The 4f electrons of Tm are held in the core, so every transition from or to them is missing.", "The lowest plasmon is taken as the first energy at which ε₁ rises through zero with an ε₂ under 2, or under 5 if that zero is sharp. The strongest peak of energy loss can lie far higher. Over 8 eV ε₁ often grazes zero, so the plasmon can be many eV wide, and another zero could have counted. Its energy hasn't been tested against measurement.", "The remaining notes are on the crystal's structure and ground state.", "Tm is calculated as trivalent, with its 4f electrons held in the core, so their moment and levels are left out. Its PAW file is pslibrary's, regenerated with an added f projector that was set by agreement with VASP.", "The ground state's values with spin–orbit coupling are our DFT code's without it, plus the changes that VASP finds in r²SCAN, since our DFT code can't add it with our PAW files that hold 4f electrons in the core."], "caution": "The crystal's structure or ground state is in some doubt; see the notes after the results.", "values": {"unscreened_plasma_energy_of_free_electrons_eV": 3.46, "least_unscreened_plasma_energy_over_polarisations_eV": 2.75, "polarisation_of_plasmon_and_onset": "across c", "lowest_plasmon_eV": 16.35, "interband_onset_eV": null, "reflectance_percent": {"450 nm": 42, "550 nm": 42, "633 nm": 42, "650 nm": 42}, "permittivity_at_633_nm": {"ε1": 4.1, "ε2": 13}, "interband_ε2": {"0.5 eV": 45, "0.75 eV": 40, "1 eV": 22, "1.25 eV": 15, "1.5 eV": 13, "2 eV": 13, "3 eV": 12, "5 eV": 10}, "colour_CIELAB": {"L*": 71, "a*": 0, "b*": 0, "C*": 0}, "sunlight_absorbed_by_an_opaque_piece_percent": 50, "daylight_through_a_10_nm_film_percent": 33, "width_of_hyperbolic_range_eV": 0.0, "absorption_of_a_small_sphere_in_water_um2_per_um3": {"400 to 700 nm": 16, "700 to 1350 nm": 8.1}, "mean_interband_ε2_from_800_to_2500_nm": 25}, "structure": {"cell": {"a": 4.247, "c": 16.414}, "sites": [["Tm", "4e", 0, 0, 0.1758], ["Zr", "4c", 0, 0.5, 0], ["Sb", "4e", 0, 0, 0.3648]], "relaxed_in": "r²SCAN", "starting_structure": "a calculated one from the Materials Project"}, "ground_state": {"method": "r²SCAN", "program": "our DFT code", "energy_above_hull_meV_per_atom": 0, "magnetic_order_without_4f_moments": "ferromagnetic", "kind_of_order_is_decided_in_this_method": false}, "notes_on_the_results": {"notes": ["The free electrons' plasma energy is 3.46 eV (3.8 across c and 2.8 along c). The plasmon is given for light polarised across c, where the crystal conducts best. That polarisation's ε₁ first rises through zero at 1.56 eV, but with an ε₂ of 14 that is too damped to count as a plasmon. The lowest zero that is sharp, or has little loss, is the plasmon at 16.35 eV.", "Up to 8 eV, the mean ε₂ of the transitions between bands has a local peak of 11 at 4.0 eV. For light polarised across c, the ε₂ of the transitions between bands is already over 1 at 0.3 eV, the lowest energy that is looked at, so no onset is given. A clear window, in which it stays under 1 just above the plasmon, is looked for only where the plasmon lies under 5 eV.", "At 633 nm, depending on the polarisation, it reflects 43% across c and 40% along c, a contrast of 3 points.", "Between 0.5 and 5 eV, a small sphere of it in water absorbs with its most prominent peak at 3.40 eV, where its cross-section for each volume is 33 μm² per μm³ and ε is 0.16 + 6.9i for the polarisation that absorbs most. By 5 eV that cross-section has risen further, to 46. The sphere's plasmon needs ε₁ near −3.5 and a small ε₂.", "From 1.01 eV to 1.56 eV, ε₁ is negative for one polarisation and positive for another, and that is the widest of several such stretches. But to count as hyperbolic it has to be larger in size than ε₂ in both, and no such range is 0.05 eV wide. Within that stretch it comes nearest at 1.20 eV, where ε is −9.4 + 15i across c and 6.0 + 15i along c.", "The remaining notes are on the crystal's structure and ground state.", "The magnetic order is undecided, since the lowest states are too close to rank with confidence. DFT often gives a metal weak moments, outside its 4f shells, that the real one lacks, so this one's may not be real."]}, "run_times": {"this_property": ["Our DFT code, r²SCAN single point with independent-particle optics (6 atoms, 576 k-points, 62 empty bands, spin-polarised): 15 min on 4 vCPUs (AMD EPYC)."]}}